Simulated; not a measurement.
{"series": "Ions by the loss of F from SF3X, in the gas", "what_changes": "the ligand X", "about": "These values are gathered from the members' own records, and the series may have further members that aren't given here. A pair of members is compared in the methods that have both. The methods disagree on it if two put it in opposite orders, each by more than any stated margin, and it's otherwise too close to tell if one is within that margin. Signs are counted likewise. A percentage is null where the mean size is within the margin. Agreement between methods doesn't show that they're right.", "quantities": [{"quantity": "the threshold at 0 K of dissociative attachment, with the electron on what is lost, in eV", "methods_and_checks": ["A threshold is the least energy that an electron has to bring for the parts at rest, with no barrier or resonance calculated, and a negative one means that the step gives out energy. Single points in PySCF, in a triple-zeta basis with diffuse functions (quadruple zeta for CCSD(T)), on ωB97X-D3(BJ) structures, with a shared spin–orbit shift and, unless the value is vertical, zero-point energy. A member may never have been made. Each ion has the lowest form that any start reached. Other isomers weren't searched for, and may lie lower. Thresholds of attachment aren't checked against measurements."], "members": [{"member": "e⁻ + SF4 → SF3 + F⁻ (X = F)", "ωB97M-V": 0.72, "PBE0-D3(BJ)": 0.66, "r²SCAN-D4": 0.67, "B2GP-PLYP-D3(BJ)": 0.55, "CCSD(T)": 0.73}, {"member": "e⁻ + SF3Cl → SF2Cl + F⁻ (X = Cl)", "ωB97M-V": 0.46, "PBE0-D3(BJ)": 0.37, "r²SCAN-D4": 0.37, "B2GP-PLYP-D3(BJ)": 0.27, "CCSD(T)": 0.42}, {"member": "e⁻ + SF3Br → SF2Br + F⁻ (X = Br)", "ωB97M-V": 0.42, "PBE0-D3(BJ)": 0.35, "r²SCAN-D4": 0.36, "B2GP-PLYP-D3(BJ)": 0.23, "CCSD(T)": 0.38}], "agreement": {"margin": 0.05, "all methods": {"on_each_member's_sign": {"agree": 3, "disagree": 0}, "on_each_pair's_order": {"agree": 2, "disagree": 0, "too_close_to_tell": 1}}, "PBE0-D3(BJ) against ωB97M-V": {"on_each_member's_sign": {"agree": 3, "disagree": 0}, "on_each_pair's_order": {"agree": 2, "disagree": 0, "too_close_to_tell": 1}, "mean_difference": -0.0733, "mean_absolute_difference_as_percent_of_the_mean_size": 13.7, "mean_absolute_difference_in_changes_between_members_as_percent_of_their_mean_size": 10.0}, "r²SCAN-D4 against ωB97M-V": {"on_each_member's_sign": {"agree": 3, "disagree": 0}, "on_each_pair's_order": {"agree": 2, "disagree": 0, "too_close_to_tell": 1}, "mean_difference": -0.0667, "mean_absolute_difference_as_percent_of_the_mean_size": 12.5, "mean_absolute_difference_in_changes_between_members_as_percent_of_their_mean_size": 13.3}, "B2GP-PLYP-D3(BJ) against ωB97M-V": {"on_each_member's_sign": {"agree": 3, "disagree": 0}, "on_each_pair's_order": {"agree": 2, "disagree": 0, "too_close_to_tell": 1}, "mean_difference": -0.183, "mean_absolute_difference_as_percent_of_the_mean_size": 34.4, "mean_absolute_difference_in_changes_between_members_as_percent_of_their_mean_size": 6.7}, "CCSD(T) against ωB97M-V": {"on_each_member's_sign": {"agree": 3, "disagree": 0}, "on_each_pair's_order": {"agree": 2, "disagree": 0, "too_close_to_tell": 1}, "mean_difference": -0.0233, "mean_absolute_difference_as_percent_of_the_mean_size": 5.6, "mean_absolute_difference_in_changes_between_members_as_percent_of_their_mean_size": 16.7}}}, {"quantity": "the threshold at 0 K of dissociative ionisation, in eV", "methods_and_checks": ["A threshold is the least energy that an electron has to bring for the parts at rest, with no barrier or resonance calculated, and a negative one means that the step gives out energy. Single points in PySCF, in a triple-zeta basis with diffuse functions (quadruple zeta for CCSD(T)), on ωB97X-D3(BJ) structures, with a shared spin–orbit shift and, unless the value is vertical, zero-point energy. A member may never have been made. Each ion has the lowest form that any start reached. Other isomers weren't searched for, and may lie lower. The check that follows covers only the members that are marked as within it. On 16 measured thresholds of dissociative ionisation (of halomethanes, three hydrides and three carbonyls), ωB97M-V is off by a mean of 0.25 eV (2.1%), which passes the limit of 3% that was set beforehand, as do its trends."], "members": [{"member": "e⁻ + SF4 → SF3⁺ + F + 2 e⁻ (X = F)", "ωB97M-V": 12.33, "PBE0-D3(BJ)": 12.33, "r²SCAN-D4": 12.47, "B2GP-PLYP-D3(BJ)": 12.26, "CCSD(T)": 12.29}, {"member": "e⁻ + SF3Cl → SF2Cl⁺ + F + 2 e⁻ (X = Cl)", "ωB97M-V": 11.85, "PBE0-D3(BJ)": 11.82, "r²SCAN-D4": 11.97, "B2GP-PLYP-D3(BJ)": 11.78, "CCSD(T)": 11.82}, {"member": "e⁻ + SF3Br → SF2Br⁺ + F + 2 e⁻ (X = Br)", "ωB97M-V": 11.73, "PBE0-D3(BJ)": 11.7, "r²SCAN-D4": 11.85, "B2GP-PLYP-D3(BJ)": 11.65, "CCSD(T)": 11.69}], "agreement": {"margin": 0.05, "all methods": {"on_each_member's_sign": {"agree": 3, "disagree": 0}, "on_each_pair's_order": {"agree": 3, "disagree": 0}}, "PBE0-D3(BJ) against ωB97M-V": {"on_each_member's_sign": {"agree": 3, "disagree": 0}, "on_each_pair's_order": {"agree": 3, "disagree": 0}, "mean_difference": -0.02, "mean_absolute_difference_as_percent_of_the_mean_size": 0.2, "mean_absolute_difference_in_changes_between_members_as_percent_of_their_mean_size": 5.0}, "r²SCAN-D4 against ωB97M-V": {"on_each_member's_sign": {"agree": 3, "disagree": 0}, "on_each_pair's_order": {"agree": 3, "disagree": 0}, "mean_difference": 0.127, "mean_absolute_difference_as_percent_of_the_mean_size": 1.1, "mean_absolute_difference_in_changes_between_members_as_percent_of_their_mean_size": 3.3}, "B2GP-PLYP-D3(BJ) against ωB97M-V": {"on_each_member's_sign": {"agree": 3, "disagree": 0}, "on_each_pair's_order": {"agree": 3, "disagree": 0}, "mean_difference": -0.0733, "mean_absolute_difference_as_percent_of_the_mean_size": 0.6, "mean_absolute_difference_in_changes_between_members_as_percent_of_their_mean_size": 1.7}, "CCSD(T) against ωB97M-V": {"on_each_member's_sign": {"agree": 3, "disagree": 0}, "on_each_pair's_order": {"agree": 3, "disagree": 0}, "mean_difference": -0.0367, "mean_absolute_difference_as_percent_of_the_mean_size": 0.3, "mean_absolute_difference_in_changes_between_members_as_percent_of_their_mean_size": 1.7}}}, {"quantity": "the threshold at 0 K of dissociative attachment, with the electron on what remains, in eV", "methods_and_checks": ["A threshold is the least energy that an electron has to bring for the parts at rest, with no barrier or resonance calculated, and a negative one means that the step gives out energy. Single points in PySCF, in a triple-zeta basis with diffuse functions (quadruple zeta for CCSD(T)), on ωB97X-D3(BJ) structures, with a shared spin–orbit shift and, unless the value is vertical, zero-point energy. A member may never have been made. Each ion has the lowest form that any start reached. Other isomers weren't searched for, and may lie lower. Thresholds of attachment aren't checked against measurements."], "members": [{"member": "e⁻ + SF4 → SF3⁻ + F (X = F)", "ωB97M-V": 1.12, "PBE0-D3(BJ)": 1.11, "r²SCAN-D4": 1.27, "B2GP-PLYP-D3(BJ)": 0.97, "CCSD(T)": 1.07}, {"member": "e⁻ + SF3Cl → SF2Cl⁻ + F (X = Cl)", "ωB97M-V": 0.3, "PBE0-D3(BJ)": 0.31, "r²SCAN-D4": 0.46, "B2GP-PLYP-D3(BJ)": 0.16, "CCSD(T)": 0.24}, {"member": "e⁻ + SF3Br → SF2Br⁻ + F (X = Br)", "ωB97M-V": 0.15, "PBE0-D3(BJ)": 0.16, "r²SCAN-D4": 0.33, "B2GP-PLYP-D3(BJ)": 0.02, "CCSD(T)": 0.07}], "agreement": {"margin": 0.05, "all methods": {"on_each_member's_sign": {"agree": 2, "disagree": 0, "too_close_to_tell": 1}, "on_each_pair's_order": {"agree": 3, "disagree": 0}}, "PBE0-D3(BJ) against ωB97M-V": {"on_each_member's_sign": {"agree": 3, "disagree": 0}, "on_each_pair's_order": {"agree": 3, "disagree": 0}, "mean_difference": 0.00333, "mean_absolute_difference_as_percent_of_the_mean_size": 1.9, "mean_absolute_difference_in_changes_between_members_as_percent_of_their_mean_size": 2.1}, "r²SCAN-D4 against ωB97M-V": {"on_each_member's_sign": {"agree": 3, "disagree": 0}, "on_each_pair's_order": {"agree": 3, "disagree": 0}, "mean_difference": 0.163, "mean_absolute_difference_as_percent_of_the_mean_size": 31.2, "mean_absolute_difference_in_changes_between_members_as_percent_of_their_mean_size": 3.1}, "B2GP-PLYP-D3(BJ) against ωB97M-V": {"on_each_member's_sign": {"agree": 2, "disagree": 0, "too_close_to_tell": 1}, "on_each_pair's_order": {"agree": 3, "disagree": 0}, "mean_difference": -0.14, "mean_absolute_difference_as_percent_of_the_mean_size": 26.8, "mean_absolute_difference_in_changes_between_members_as_percent_of_their_mean_size": 2.1}, "CCSD(T) against ωB97M-V": {"on_each_member's_sign": {"agree": 3, "disagree": 0}, "on_each_pair's_order": {"agree": 3, "disagree": 0}, "mean_difference": -0.0633, "mean_absolute_difference_as_percent_of_the_mean_size": 12.1, "mean_absolute_difference_in_changes_between_members_as_percent_of_their_mean_size": 3.1}}}]}